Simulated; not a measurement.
{"formula": "Ti2PbC", "space_group": "P6_3/mmc", "property": "shifts of the vibrations at Γ with pressure", "method": {"name": "harmonic modes at Γ, from force constants by perturbation theory in r²SCAN, in cells with 2% less and more volume, with the shape and atoms relaxed", "program": "The DFT code, with our own scripts for the modes and their slopes", "known_error": "In our only test on a metal, Sb, the slope was nearly twice the measured one, while in 14 insulators without moments, half of 62 measured slopes, all under 10 cm⁻¹ per GPa, were met within 0.4."}, "notes": ["A Grüneisen parameter is −d ln ν/d ln V, and a slope is that times the frequency over the bulk modulus, both at zero pressure and 0 K.", "Under 50 cm⁻¹ neither a Grüneisen parameter nor a slope counts as a value, since a small error in the forces can change them much.", "In our tests, two codes' Grüneisen parameters differed by up to 0.15 for lines above 170 cm⁻¹, and mostly by up to 0.4 for those from 90 to 150, and none under 90 was compared. For a line near 90 cm⁻¹ that pressure softens fast, they were −5.9 and −4.4.", "In our tests on 20 non-magnetic metals in r²SCAN, 1.5 times the k-points along each axis changed the highest line's Grüneisen parameter by 3% or less in 18, and by 10 and 14% in the other two.", "The k-points can move a metal's low modes far: in our tests a denser mesh raised one by half in one metal, and made a large imaginary one real in another.", "The vibrations are calculated without spin–orbit coupling, which can shift them with such heavy atoms."], "caution": "Some of these results are doubtful; see the notes after them.", "structure": {"cell": {"a": 3.216, "c": 13.919}, "sites": [["Ti", "4f", "1/3", "2/3", 0.5774], ["Pb", "2c", "1/3", "2/3", 0.25], ["C", "2a", 0, 0, 0]], "relaxed_in": "r²SCAN", "starting_structure": "a calculated one from the Materials Project"}, "values": {"highest_mode_slope_cm-1_per_GPa": 4.9, "highest_mode_gruneisen_parameter": 1.05, "least_gruneisen_parameter_of_modes_from_50_cm-1": 1.0, "modes": [{"frequency_cm-1": 44, "symmetry": "E2g", "allowed_in": "Raman", "gruneisen_parameter": null, "slope_cm-1_per_GPa": null, "kinetic_energy_and_motion": "Pb 100%"}, {"frequency_cm-1": 78, "symmetry": "E1u", "allowed_in": "infrared", "gruneisen_parameter": 2.6, "slope_cm-1_per_GPa": 1.6, "kinetic_energy_and_motion": "Ti 59%, Pb 34%"}, {"frequency_cm-1": 80, "symmetry": "E2u", "allowed_in": "neither Raman nor infrared", "gruneisen_parameter": 2.7, "slope_cm-1_per_GPa": 1.7, "kinetic_energy_and_motion": "Ti 89%"}, {"frequency_cm-1": 98, "symmetry": "B1g", "allowed_in": "neither Raman nor infrared", "gruneisen_parameter": 2.1, "slope_cm-1_per_GPa": 1.6, "kinetic_energy_and_motion": "Pb 99%"}, {"frequency_cm-1": 146, "symmetry": "B2u", "allowed_in": "neither Raman nor infrared", "gruneisen_parameter": 2.8, "slope_cm-1_per_GPa": 3.1, "kinetic_energy_and_motion": "Ti 90%"}, {"frequency_cm-1": 181, "symmetry": "A2u", "allowed_in": "infrared", "gruneisen_parameter": 2.5, "slope_cm-1_per_GPa": 3.5, "kinetic_energy_and_motion": "Ti 59%, Pb 34%"}, {"frequency_cm-1": 237, "symmetry": "E2g", "allowed_in": "Raman", "gruneisen_parameter": 1.08, "slope_cm-1_per_GPa": 2.0, "kinetic_energy_and_motion": "Ti 100%"}, {"frequency_cm-1": 240, "symmetry": "E1g", "allowed_in": "Raman", "gruneisen_parameter": 1.1, "slope_cm-1_per_GPa": 2.0, "kinetic_energy_and_motion": "Ti 100%"}, {"frequency_cm-1": 327, "symmetry": "B1g", "allowed_in": "neither Raman nor infrared", "gruneisen_parameter": 1.23, "slope_cm-1_per_GPa": 3.1, "kinetic_energy_and_motion": "Ti 99%"}, {"frequency_cm-1": 337, "symmetry": "A1g", "allowed_in": "Raman", "gruneisen_parameter": 1.55, "slope_cm-1_per_GPa": 4.1, "kinetic_energy_and_motion": "Ti 100%"}, {"frequency_cm-1": 552, "symmetry": "B2u", "allowed_in": "neither Raman nor infrared", "gruneisen_parameter": 1.0, "slope_cm-1_per_GPa": 4.3, "kinetic_energy_and_motion": "C 90%; stretches Ti–C"}, {"frequency_cm-1": 557, "symmetry": "A2u", "allowed_in": "infrared", "gruneisen_parameter": 1.07, "slope_cm-1_per_GPa": 4.6, "kinetic_energy_and_motion": "C 90%; stretches Ti–C"}, {"frequency_cm-1": 600, "symmetry": "E2u", "allowed_in": "neither Raman nor infrared", "gruneisen_parameter": 1.04, "slope_cm-1_per_GPa": 4.8, "kinetic_energy_and_motion": "C 89%; stretches Ti–C"}, {"frequency_cm-1": 601, "symmetry": "E1u", "allowed_in": "infrared", "gruneisen_parameter": 1.05, "slope_cm-1_per_GPa": 4.9, "kinetic_energy_and_motion": "C 89%; stretches Ti–C"}], "bulk_modulus_GPa": 129, "percent_change_of_axes_for_1_percent_of_volume": {"a": 0.3, "c": 0.4}}, "ground_state": {"method": "r²SCAN", "program": "dft", "energy_above_hull_meV_per_atom": 0, "magnetic_order": "none"}, "notes_on_the_results": {"notes": ["If it's really a metal, free electrons largely hide the infrared lines.", "A separate calculation of its harmonic spectrum, by frozen waves, found no imaginary mode at its own wavevectors."]}, "run_times": {"this_property": ["r²SCAN relaxation in a fixed cell, 5 runs (8 atoms, 900 k-points): from 5 s (3 steps) to 12 s (2 steps) on 16 vCPUs, summing to 39 s.", "r²SCAN DFPT Γ-point phonons with their ground state, 3 runs (8 atoms, 900 k-points): 2.0 to 6.1 min each on 16 vCPUs, summing to 13 min.", "Together these used 3.6 vCPU-hours."]}}